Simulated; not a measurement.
{"formula": "Sr2GeO4", "space_group": "I4/mmm", "property": "lattice thermal conductivity", "of": {"temperature_K": 600}, "method": {"name": "the phonons' Boltzmann equation with three-phonon, four-phonon and isotope scattering, and wave-like tunnelling between branches, on forces from r²SCAN", "program": "The DFT code, phono3py 4.13 and FourPhonon 1.3, with our own scripts for the force constants", "known_error": "In our test of r²SCAN near 300 K on 7 crystals with such strongly damped phonons, it was typically a factor of 1.4 from the measured value, and mostly too low."}, "notes": ["The crystal is taken as perfectly ordered, and any mixing of its elements on one kind of site, as in a solid solution, would usually lower the conductivity, and greatly if their masses differ widely.", "The conductivity is a mean over directions, for the perfect lattice as it is at 0 K, whether or not that survives to this temperature.", "The force constants were fitted to the forces in 98 randomly displaced supercells, with Born charges found by perturbation theory with r²SCAN.", "The strongest bonds set the cubic forces' share, which says little of a loosely held atom.", "The carriers' medians are weighted by the heat that each mode carries, and that of the free path needn't be the product of the other two. These medians follow whichever modes still carry the heat, so more scattering can raise them.", "Branches are counted from the lowest at each wavevector.", "The phonons' mesh has 1,690 wavevectors, and a listed mode's share of the heat is that of all its equivalent wavevectors together. The modes nearest Γ also stand for the longer waves that the mesh misses, so their shares, and those of the lowest frequencies, depend on the mesh.", "Tunnelling between branches is in the conductivity, and is left out of the shares of the heat and of the medians.", "An element's sites are numbered in the order in which the structure lists them.", "Wavevectors q are in the reciprocal axes of the conventional cell.", "The remaining notes are on the crystal's structure and ground state.", "The gap in r²SCAN is typically 20 to 30% too narrow, by our tests."], "caution": "Some of these results are doubtful; see the notes after them.", "structure": {"cell": {"a": 3.835, "c": 12.348}, "sites": [["Sr", "4e", 0, 0, 0.3557], ["Ge", "2a", 0, 0, 0], ["O", "4c", 0, 0.5, 0], ["O", "4e", 0, 0, 0.1536]], "relaxed_in": "r²SCAN", "starting_structure": "a calculated one from the Open Quantum Materials Database"}, "values": {"conductivity_W_per_m_K": 4.7, "conductivity_by_axis_W_per_m_K": {"a": 5.0, "b": 5.0, "c": 4.1}, "isotopically_pure_conductivity_W_per_m_K": 4.7, "conductivity_in_100_nm_grains_W_per_m_K": 3.6, "conductivity_by_axis_within_one_100_nm_grain_W_per_m_K": {"a": 4.0, "b": 4.0, "c": 2.9}, "frequency_below_which_heat_is_carried_in_100_nm_grains_cm-1": {"50%": 98, "90%": 385}, "percent_of_heat_by_the_lowest_three_branches_in_100_nm_grains": 62, "lattice_thermal_diffusivity_mm2_per_s": 1.6, "isochoric_heat_capacity_MJ_per_m3_K": 3.01, "heat_carriers": {"median_free_path_nm": 18, "median_speed_km_per_s": 3.5, "median_lifetime_ps": 4.7, "percent_of_heat_capacity_that_carries_half_the_heat": 0.96}, "frequency_below_which_heat_is_carried_cm-1": {"50%": 79, "90%": 340}, "percent_of_heat_by_frequency_cm-1": {"0 to 50": 27, "50 to 100": 36, "100 to 150": 12, "150 to 200": 6, "200 to 250": 5, "250 to 300": 3, "300 to 350": 2, "350 to 400": 3, "400 to 450": 1, "450 to 500": 2, "over 500": 3}, "percent_of_heat_by_branch": {"1": 23, "2": 25, "3": 23, "4": 2, "5": 5, "6": 1, "7 to 21": 21}, "modes_that_carry_the_most_heat": [{"branch": 3, "at": "q = (1/13, 0, 1/5)", "equivalent_wavevectors": 8, "frequency_cm-1": 55, "speed_km_per_s": 6.2, "lifetime_ps": 15, "percent_of_heat": 4.8}, {"branch": 2, "at": "q = (1/13, 0, 1/5)", "equivalent_wavevectors": 8, "frequency_cm-1": 34, "speed_km_per_s": 3.9, "lifetime_ps": 25, "percent_of_heat": 3.1}, {"branch": 3, "at": "q = (1/13, 0, 0)", "equivalent_wavevectors": 4, "frequency_cm-1": 42, "speed_km_per_s": 6.2, "lifetime_ps": 16, "percent_of_heat": 3.0}, {"branch": 2, "at": "q = (1/13, 0, 0)", "equivalent_wavevectors": 4, "frequency_cm-1": 28, "speed_km_per_s": 4.1, "lifetime_ps": 35, "percent_of_heat": 3.0}, {"branch": 1, "at": "q = (1/13, 0, 0)", "equivalent_wavevectors": 4, "frequency_cm-1": 24, "speed_km_per_s": 3.6, "lifetime_ps": 44, "percent_of_heat": 2.9}, {"branch": 3, "at": "q = (1/13, 1/13, 1/5)", "equivalent_wavevectors": 8, "frequency_cm-1": 70, "speed_km_per_s": 6.1, "lifetime_ps": 8.0, "percent_of_heat": 2.2}, {"branch": 2, "at": "q = (0, 0, 1/5)", "equivalent_wavevectors": 2, "frequency_cm-1": 19, "speed_km_per_s": 3.5, "lifetime_ps": 90, "percent_of_heat": 2.1}, {"branch": 1, "at": "q = (0, 0, 1/5)", "equivalent_wavevectors": 2, "frequency_cm-1": 19, "speed_km_per_s": 3.5, "lifetime_ps": 90, "percent_of_heat": 2.1}], "heat_capacity_weighted_anharmonic_linewidth_percent_of_frequency": 5.1, "cubic_forces_at_classical_thermal_displacements_percent_of_harmonic": 20, "four_phonon_percent_of_heat_carrying_phonons_scattering": 9, "tunnelling_percent_of_conductivity": 10}, "ground_state": {"method": "r²SCAN", "program": "dft", "energy_above_hull_meV_per_atom": 75, "magnetic_order": "none"}, "notes_on_the_results": {"notes": ["The conductivity would be 10% higher without four-phonon scattering, and 1% lower in the relaxation-time approximation.", "Our own correction for the longest sound waves, which phono3py's mesh samples poorly, gives 11% of the conductivity.", "The grains' walls are taken to scatter every phonon. The conductivity in grains includes 0.47 W/(m K) of tunnelling, which was calculated again with the walls' scattering added to the modes' widths. The values by axis within one grain include tunnelling.", "Tunnelling isn't calculated again for the mean values without four-phonon scattering and with one isotope of each element, but is held at 0.47 W/(m K).", "By the fitted force constants, the lowest optical mode at Γ is 131 cm⁻¹, moving the atoms mostly perpendicular to c, with 100% of its kinetic energy on Sr; and the lowest mode of the waves that double the cell, at the zone-boundary point q = (0, 0, 1), is 70 cm⁻¹, moving the atoms mostly perpendicular to c, with 52% of its kinetic energy on Sr, 28% on Ge and 20% on O (12% on O1). A mode can be low because its atoms are heavy, so these shares needn't show which atom is held most loosely.", "At 600 K its phonons are strongly damped. Heat then also shifts their frequencies, which is left out, and can change the value by a third or more.", "A separate calculation of its harmonic spectrum, by frozen waves, found no imaginary mode at its own wavevectors.", "The remaining notes are on the crystal's structure and ground state.", "The crystal lies 75 meV per atom above another structure of this formula, one from the Materials Project in space group Pna2_1."]}, "run_times": {"this_property": ["Drawing of randomly displaced supercells: 1 s on 4 vCPUs (Intel Xeon).", "r²SCAN single point, 102 runs: from 9 s (21 atoms, 12 k-points) to 32 s (35 atoms, 12 k-points) on 4 vCPUs (Intel Xeon), summing to 29 min.", "r²SCAN DFPT permittivity and Born charges with their ground state (7 atoms, 100 k-points, further k-points of its own for the field's response): 18 s on 4 vCPUs (Intel Xeon).", "phono3py and FourPhonon, phonon Boltzmann transport with three-phonon scattering and randomly sampled four-phonon processes, after a fit of force constants to given forces (7 atoms, 1,690 three-phonon q-points): 5.4 min on 16 vCPUs (AMD EPYC).", "Together these used 3.4 vCPU-hours."]}}